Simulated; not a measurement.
{"formula": "(NO2)ClO4", "space_group": "C2/c", "property": "refractive index and optical absorption", "method": {"name": "r²SCAN+rVV10 by independent particles, moved to HSE06's gap, without excitons, local fields, phonons or spin–orbit coupling", "program": "dft", "known_error": "In our tests on three crystals of molecules or rare-gas atoms the refractive index was 6 to 9% too high, partly because their relaxed cells are denser than the measured ones."}, "notes": ["Local fields, which are strong in a molecule or a molecular ion, would lower the index most along its bonds, and can halve the birefringence.", "The onsets rest on HSE06's gap, which is too narrow in such crystals, and leave out excitons, which lower a real edge and so take back much of that error, or reverse it. In our two tests, that gap lay 0.3 and 0.4 eV above the measured edge of absorption.", "Coordinates of k are in the reciprocal axes of the conventional cell.", "The remaining notes are on the crystal's structure and ground state.", "In a crystal of molecules, the gap in r²SCAN+rVV10 was typically 35 to 45% narrower than by G₀W₀ in our tests."], "values": {"refractive_index_at_long_wavelengths": 1.66, "electronic_permittivity": 2.75, "refractive_index_at_589_nm": 1.69, "refractive_index_at_589_nm_by_polarisation": {"along b": 1.56, "at 10° from c": 1.58, "at 14° from a": 1.89}, "birefringence_at_long_wavelengths": 0.309, "birefringence_at_589_nm": 0.332, "abbe_number": 30, "onset_of_direct_absorption_at_1_per_μm_eV": 3.87, "onset_above_band_gap_eV": 0.02, "onset_of_direct_absorption_at_10_per_μm_eV": 3.95, "direct_absorption_at_589_nm_per_μm": 0, "efficiency_of_an_ideal_solar_cell_0.5_μm_thick_by_direct_absorption_percent": 0.1}, "structure": {"cell": {"a": 8.924, "b": 6.95, "c": 7.124, "beta": 113.81}, "sites": [["N", "4e", 0, 0.1666, 0.25], ["Cl", "4e", 0, 0.6801, 0.25], ["O", "8f", 0.0539, 0.1956, 0.6249], ["O", "8f", 0.134, 0.439, 0.8803], ["O", "8f", 0.1355, 0.1664, 0.2972]], "relaxed_in": "r²SCAN+rVV10", "starting_structure": "a calculated one from the Materials Project"}, "ground_state": {"method": "r²SCAN+rVV10", "program": "dft", "energy_above_hull_meV_per_atom": 123, "magnetic_order": "none"}, "notes_on_the_results": {"notes": ["Every transition is moved up by 1.44 eV, which makes the least direct gap 3.87 eV, as in HSE06. That is also its band gap, to within 0.02 eV.", "The transition across r²SCAN+rVV10's least direct gap, at a point near k = (0, 0.4, 0), is weak: its Kane energy 2|p|²/m is 0.01 eV, as a mean over polarisations. No transition at that point up to 3.0 eV higher has a mean Kane energy of 1 eV. But absorption is strong just above that gap, so the transition across the least direct gap doesn't describe the edge.", "The polarisations' onsets lie close together: their spread, from where one reaches 1 per μm to where all do, is 0.03 eV.", "Up to 11 eV, the mean ε₂, smoothed by 0.1 eV, has 5 peaks, of which the lowest in energy and the most prominent are 1.8 at 4.1 eV, 0.54 at 6.8 eV, 10 at 9.3 eV and 4.8 at 10.6 eV."]}, "run_times": {"this_property": ["HSE06 single point with band energies (16 atoms, 48 k-points, bands at 9 k-points): 15 s on 16 vCPUs (AMD EPYC).", "r²SCAN+rVV10 single point with independent-particle optics (16 atoms, 100 k-points, 94 bands, k·p interpolation between the k-points): 24 s on 4 vCPUs (AMD EPYC).", "r²SCAN+rVV10 single point with independent-particle optics (16 atoms, 100 k-points, 1 k-point for the optics, 23 empty bands): 18 s on 4 vCPUs (AMD EPYC).", "Together these used 6.8 vCPU-minutes."]}}